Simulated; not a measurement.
{"formula": "HfNiGa2", "space_group": "I4mm", "property": "plasma frequency and Fermi velocity", "method": {"name": "r²SCAN", "program": "The DFT code and BoltzTraP2 26.3.1", "known_error": "In our tests on 28 metals, its plasma frequencies missed the measured ones by 13% in the median and were mostly too high, most of all in the magnets Fe and FeSn, at 1.7 and 2.6 times the measured."}, "notes": ["BoltzTraP2 interpolated the bands from 261 irreducible k-points. The sums over the Fermi surface are at 300 K, without spin–orbit coupling. The plasma frequency is Drude's, unscreened. All electrons are taken to have one mean free path λ, which isn't calculated. Correlations that make electrons heavier are left out."], "structure": {"cell": {"a": 12.2, "c": 8.041}, "sites": [["Hf", "2a", 0, 0, 0], ["Hf", "2a", 0, 0, 0.4375], ["Hf", "8c", 0.203, 0.203, 0.5671], ["Hf", "8d", 0.2865, 0, 0.0591], ["Ni", "4b", 0, 0.5, 0.332], ["Ni", "8c", 0.1624, 0.1624, 0.9043], ["Ni", "8d", 0.2168, 0, 0.4154], ["Ga", "8c", 0.1334, 0.1334, 0.2195], ["Ga", "8d", 0.1579, 0, 0.7266], ["Ga", "8d", 0.3824, 0, 0.5791], ["Ga", "16e", 0.1416, 0.3517, 0.3153]], "relaxed_in": "r²SCAN", "starting_structure": "a measured one from the Crystallography Open Database"}, "values": {"plasma_frequency_eV": 1.6, "rms_fermi_velocity_1e5_m_per_s": 2.05, "resistivity_times_mean_free_path_1e-16_ohm_m2": 42.9, "lowest_plasma_frequency_eV": 1.58, "highest_plasma_frequency_eV": 1.63, "resistivity_times_mean_free_path_along_best_axis_1e-16_ohm_m2": 41.0, "resistivity_times_mean_free_path_along_worst_axis_1e-16_ohm_m2": 43.9}, "ground_state": {"method": "r²SCAN", "program": "dft", "energy_above_hull_meV_per_atom": 0, "magnetic_order": "none"}, "notes_on_the_results": {"notes": ["The plasma frequency is 1.58 eV in the ab plane and 1.63 along c, with a root mean square of 1.60. On their own k-mesh, these sums have 0.35 states per eV and atom at the Fermi level.", "The resistivity times λ is 43.9 × 10⁻¹⁶ Ω m² in the ab plane and 41.0 along c, with a harmonic mean of 42.9."]}, "run_times": {"this_property": ["r²SCAN single point with band energies, 7 runs (40 atoms, 96 k-points): from 42 s (bands at 26 k-points) to 7.8 min (bands at 320 k-points) on 16 vCPUs, summing to 32 min.", "BoltzTraP2, band interpolation and Boltzmann transport, 4 runs (40 atoms, 9 bands): from 2 s (26 irreducible k-points) to 4 s (261 irreducible k-points) on 4 vCPUs (AMD EPYC), summing to 11 s.", "Together these used 8.6 vCPU-hours."]}}